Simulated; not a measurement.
{"formula": "Li2EuGeS4", "space_group": "I-42m", "property": "phonon spectrum", "method": {"name": "harmonic phonons by finite displacements in r²SCAN", "program": "The DFT code for the forces and phonopy 4.13 for the interpolation, with our own scripts for the force constants and sums", "known_error": "In our tests of r²SCAN on magnetic insulators, mostly with a U, the highest optical frequency at Γ, without any longitudinal shift, was typically 1% from the measured one and at worst 35% (17 crystals), and the entropy, which lacks the spins' part, up to 22% too low (4)."}, "notes": ["The force constants are from frozen waves at 4 distinct wavevectors, on a superlattice that is at least 12 Å across.", "The LO–TO splitting is from Born charges and ε∞ found by perturbation theory with PBEsol+U, on the crystal as relaxed in PBEsol+U, with a U of 8.8 eV on Eu, so the longitudinal modes and the highest frequency are less sure than the rest.", "The optical frequencies at Γ are without the shift of the longitudinal modes.", "The sums over the modes are given whether or not the crystal survives to each temperature, and leave out anharmonicity, thermal expansion and the spins' part.", "An instability between the calculated wavevectors could be missed, as could a weak one to a uniform strain.", "The Debye temperature is that of a Debye spectrum with the same mean frequency, and can lie far from the usual one, which rests on the sound waves.", "The dispersion's lines are in the reciprocal axes of the conventional cell, and run from Γ up to the wave that doubles the primitive cell. A point with * is interpolated, which is least sure for the lowest branches, and can make a real mode imaginary. At ζ = 0 the longitudinal modes have their shift for that direction.", "Wavevectors q are in the reciprocal axes of the conventional cell.", "The remaining notes are on the crystal's structure and ground state.", "r²SCAN can make the volume of a compound of divalent Eu 5% too small.", "r²SCAN puts europium's filled 4f states too high, so the real gap may be much wider than r²SCAN's.", "r²SCAN can choose the wrong magnetic order, or give one to a crystal that really has none."], "caution": "The crystal's structure or ground state is in some doubt; see the notes after the results.", "values": {"has_imaginary_modes": false, "highest_frequency_cm-1": 444, "optical_frequencies_at_gamma_cm-1": [93, 93, 100, 155, 155, 189, 191, 191, 199, 202, 219, 223, 260, 357, 366, 366, 381, 381, 391, 396, 396], "highest_longitudinal_frequency_at_gamma_cm-1": 444, "frequencies_at_zone_boundary_cm-1": {"q = (1/2, 1/2, 0)": [58, 66, 75, 96, 105, 116, 125, 147, 148, 164, 181, 194, 216, 234, 257, 268, 347, 368, 378, 384, 387, 397, 399, 420], "q = (1/2, 0, 1/2)": [64, 69, 82, 85, 98, 109, 135, 143, 167, 185, 195, 197, 207, 219, 245, 251, 357, 371, 372, 385, 389, 392, 409, 415], "q = (0, 0, 1)": [74, 74, 77, 107, 107, 113, 120, 135, 135, 177, 177, 193, 214, 235, 244, 273, 367, 367, 371, 389, 389, 400, 415, 415]}, "dispersion_cm-1": {"(ζ, 0, 0)": {"ζ = 0": [0, 0, 0, 93, 99, 100, 155, 161, 189, 191, 198, 199, 202, 219, 223, 260, 357, 366, 366, 381, 391, 395, 396, 444], "ζ = 1/4*": [33, 36, 57, 92, 100, 102, 150, 158, 169, 187, 192, 199, 215, 216, 226, 261, 356, 367, 374, 379, 391, 392, 397, 440], "ζ = 1/2*": [59, 63, 73, 93, 105, 110, 139, 143, 144, 191, 198, 198, 201, 216, 238, 266, 356, 373, 375, 383, 386, 397, 400, 429], "ζ = 3/4*": [73, 73, 74, 102, 107, 111, 121, 133, 138, 182, 189, 196, 215, 229, 237, 271, 358, 370, 378, 383, 391, 401, 408, 418], "ζ = 1": [74, 74, 77, 107, 107, 113, 120, 135, 135, 177, 177, 193, 214, 235, 244, 273, 367, 367, 371, 389, 389, 400, 415, 415]}, "(ζ, ζ, 0)": {"ζ = 0": [0, 0, 0, 93, 99, 100, 155, 161, 189, 191, 198, 199, 202, 219, 223, 260, 357, 366, 366, 381, 391, 395, 396, 444], "ζ = 1/8*": [26, 26, 42, 92, 97, 104, 154, 157, 177, 188, 192, 200, 209, 219, 226, 260, 356, 368, 369, 381, 391, 393, 397, 441], "ζ = 1/4*": [47, 48, 71, 90, 98, 109, 150, 151, 156, 183, 184, 194, 215, 227, 235, 263, 356, 370, 375, 382, 386, 393, 397, 434], "ζ = 3/8*": [57, 61, 77, 91, 103, 119, 131, 147, 149, 169, 181, 194, 216, 232, 249, 266, 352, 368, 377, 384, 385, 397, 397, 425], "ζ = 1/2": [58, 66, 75, 96, 105, 116, 125, 147, 148, 164, 181, 194, 216, 234, 257, 268, 347, 368, 378, 384, 387, 397, 399, 420]}, "(0, 0, ζ)": {"ζ = 0": [0, 0, 0, 93, 93, 108, 155, 155, 189, 191, 191, 199, 219, 219, 255, 260, 357, 366, 366, 381, 381, 396, 396, 412], "ζ = 1/4*": [28, 28, 40, 94, 94, 103, 153, 153, 184, 186, 188, 188, 226, 227, 254, 257, 359, 367, 367, 382, 382, 398, 398, 409], "ζ = 1/2*": [53, 53, 73, 97, 99, 99, 145, 145, 156, 183, 183, 185, 228, 236, 248, 259, 364, 368, 368, 386, 386, 403, 403, 404], "ζ = 3/4*": [69, 69, 79, 105, 105, 110, 127, 137, 137, 179, 179, 190, 219, 238, 243, 269, 368, 368, 369, 389, 389, 400, 411, 411], "ζ = 1": [74, 74, 77, 107, 107, 113, 120, 135, 135, 177, 177, 193, 214, 235, 244, 273, 367, 367, 371, 389, 389, 400, 415, 415]}}, "density_of_states": {"bin_width_cm-1": 25, "percent_of_modes": [0, 1, 8, 8, 8, 8, 3, 11, 8, 5, 5, 0, 0, 1, 8, 16, 7, 1]}, "mean_frequency_cm-1": 231, "mean_frequency_by_element_cm-1": {"Li": 313, "Eu": 77, "Ge": 216, "S": 231}, "debye_temperature_of_the_mean_frequency_K": 442, "widest_gap_cm-1": 72, "branch_groups": [{"branches": 16, "range_cm-1": [0, 273], "kinetic_energy_percent": {"S": 53, "Eu": 19, "Li": 15, "Ge": 13}}, {"branches": 8, "range_cm-1": [345, 444], "kinetic_energy_percent": {"Li": 44, "S": 44, "Ge": 12}}], "zero_point_energy_meV_per_atom": 42.9, "vibrational_free_energy_meV_per_atom": {"50 K": 42, "100 K": 39, "200 K": 24, "298 K": 0, "600 K": -116, "1000 K": -329}, "vibrational_entropy_J_per_K_mol_atoms": {"50 K": 2.8, "100 K": 8.8, "200 K": 19.8, "298 K": 28.2, "600 K": 44.5, "1000 K": 56.9}, "isochoric_heat_capacity_J_per_K_mol_atoms": {"50 K": 5.5, "100 K": 12.2, "200 K": 19.4, "298 K": 22.1, "600 K": 24.2, "1000 K": 24.7}, "isochoric_specific_heat_at_298_K_J_per_g_K": 0.481, "mean_on_site_force_constant_N_per_m": {"Li": 44, "Eu": 62, "Ge": 274, "S": 123}, "rms_displacement_along_one_axis_at_298_K_Å": {"Li": 0.143, "Eu": 0.104, "Ge": 0.087, "S": 0.102}, "rms_displacement_along_one_axis_at_0_K_Å": {"Li": 0.095, "Eu": 0.04, "Ge": 0.04, "S": 0.054}, "rms_displacement_by_axis_at_298_K_Å": {"Li": {"c": 0.174, "perpendicular to c": 0.125}, "Eu": {"c": 0.101, "perpendicular to c": 0.105}, "Ge": {"c": 0.091, "perpendicular to c": 0.085}, "S": {"c": 0.109, "perpendicular to c": 0.098}}}, "structure": {"cell": {"a": 6.539, "c": 7.691}, "sites": [["Li", "4d", 0, 0.5, 0.25], ["Eu", "2a", 0, 0, 0], ["Ge", "2b", 0, 0, 0.5], ["S", "8i", 0.1973, 0.1973, 0.336]], "relaxed_in": "r²SCAN", "starting_structure": "a measured one from the Crystallography Open Database"}, "ground_state": {"method": "r²SCAN", "program": "dft", "energy_above_hull_meV_per_atom": 0, "magnetic_order": "antiferromagnetic", "kind_of_order_is_decided_in_this_method": false}, "notes_on_the_results": {"notes": ["The zone's boundary is listed only where a wave doubles the cell. The softest mode there has 89% of its kinetic energy on Eu, and moves the atoms mostly perpendicular to c. Eu moves furthest.", "The forces are those of its calculated antiferromagnetic order at 0 K.", "The remaining notes are on the crystal's structure and ground state.", "The magnetic order is undecided, since the lowest states are too close to rank with confidence."]}, "run_times": {"this_property": ["r²SCAN single point, 35 runs (spin-polarised): from 25 s (16 atoms, 256 k-points) to 1.8 min (32 atoms, 128 k-points) on 16 vCPUs (AMD EPYC), summing to 41 min.", "PBEsol+U single point, 2 runs (16 atoms, spin-polarised): 14 s (36 k-points) and 23 s (128 k-points) on 4 vCPUs (AMD EPYC).", "PBEsol+U relaxation (16 atoms, 36 k-points, spin-polarised, 5 steps): 34 s on 4 vCPUs (AMD EPYC).", "PBEsol+U single point with band energies (16 atoms, 128 k-points, bands at 42 k-points, spin-polarised): 17 s on 16 vCPUs (AMD EPYC).", "PBEsol+U single point with band energies (16 atoms, 128 k-points, bands at 3 k-points, spin-polarised): 26 s on 4 vCPUs (AMD EPYC).", "PBEsol+U DFPT permittivity and Born charges with their ground state (16 atoms, 48 k-points, further k-points of its own for the field's response, spin-polarised): 33 s on 16 vCPUs (AMD EPYC).", "phonopy, phonon spectrum and thermal properties from given force constants (8 atoms): 2 s on 4 vCPUs (AMD EPYC).", "phonopy, phonon density of states from given force constants (8 atoms): 2 s on 4 vCPUs (AMD EPYC).", "phonopy, phonon dispersion from given force constants (8 atoms): 2 s on 4 vCPUs (AMD EPYC).", "Together these used 11 vCPU-hours."]}}